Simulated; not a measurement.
{"material": "amorphous C₅₀Si₂₆H₂₄ at 2.447 g/cm³", "family": "covalent amorphous films", "design": {"base": "C", "second": "H", "second_percent": 24, "third": "Si", "third_percent": 26, "fourth": null, "fourth_percent": 0, "packing": 98}, "nominal_atomic_percent": {"C": 50.0, "H": 24.0, "Si": 26.0}, "method": "One cell of this glass, which learned potentials quenched from the melt and DFT then relaxed. One cell's values scatter about the glass's. Springs hindered gas molecules from forming while it was hot, and where there is Si they also hinder any O from bonding to C or H. The density is an input. So fast a quench leaves far more dangling bonds than a real film has, and the composition may really crystallise or unmix. VASP then calculated the cells in r²SCAN+rVV10 at one k-point, without spin. A cell counts as relaxed if no force is over 0.15 eV/Å. A learned potential proposes how the ions follow a strain or a field, and directions in which it slides are pinned. That can leave one cell's modulus a fifth too high. The moduli are Voigt's averages, an upper bound. Neighbours are counted within 0.4 Å of the sum of their covalent radii but not across four-membered rings, and their means are over the atoms other than hydrogen. The mean bond length averages each kind of bond's median, and leaves out bonds to hydrogen. The formation energy is from the elements' crystals and molecules, whose runs had their own cutoff and k-meshes, with no correction. The electrons' responses are plain r²SCAN's. The spectrum is of independent electrons on a finer mesh, with the empty bands raised by HSE06's shift. The index is at 633 nm, from ε∞ in a finite field, with that spectrum's dispersion. A defect's absorption can pull a cell's index below √ε∞.", "check_against_measurements": {"summary": "Against measurements on deposited films, at their measured densities, this method's mean error, and its root-mean-square error in a change, were: Young's modulus 15% high and 31% (9 cases, and 4 with no value); index 31% high and 76% (10 cases, and 7 with no value); dielectric constant κ 4% low and 23% (13 cases, and 1 with no value). Over amorphous materials of all sorts, they were 1% high and 2% for 50 bond lengths, and 1% high and 13% for 53 coordination numbers. The index did no better than predicting no change. No formation energy or thermal conductivity was compared.", "properties": {"Young's modulus": {"bar": "missed, with an error in a change of 31%, against a bar of 22% and 143% for predicting no change", "least_change_taken_as_resolved": "37%"}, "dielectric constant κ": {"bar": "missed, with an error in a change of 23%, against a bar of 15% and 40% for predicting no change", "least_change_taken_as_resolved": "27%"}, "mean bond length": {"bar": "missed, with an error in a change of 2.7% among films, against a bar of 2% and 22% for predicting no change", "least_change_taken_as_resolved": "4%"}, "mean coordination number": {"bar": "missed, with an error in a change of 13% (15% among films), against a bar of 10% and 69% for predicting no change", "least_change_taken_as_resolved": "17%"}}, "failed": {"refractive index": "an error in a change of 76%, against a bar of 3.5% and 18% for predicting no change"}}, "atoms_in_the_cell": {"C": 59, "H": 28, "Si": 31}, "density_g_per_cm3": 2.447, "youngs_modulus_gpa": 208.604, "mean_coordination": 3.911, "mean_bond_length_angstrom": 1.81, "formation_energy_ev_per_atom": 0.194, "pressure_gpa": 2.189, "bulk_modulus_gpa": 127.753, "shear_modulus_gpa": 84.947, "failures": [], "structure_from_the_learned_potential": {"cubic_cell_side_angstrom": 10.294, "positions_angstrom": {"C": [[9.548, 0.004, 8.617], [6.991, 1.694, 8.229], [0.899, 3.466, 1.906], [0.141, 9.245, 1.179], [0.069, 3.294, 7.771], [10.152, 2.498, 3.94], [1.721, 0.836, 3.15], [2.627, 6.023, 1.262], [5.498, 4.49, 3.104], [5.674, 9.512, 3.135], [3.495, 9.112, 5.473], [4.625, 1.61, 4.413], [9.646, 6.134, 4.184], [9.95, 8.672, 5.979], [2.739, 8.846, 10.201], [7.561, 4.543, 1.651], [6.452, 9.017, 5.971], [6.805, 5.271, 2.786], [3.272, 9.031, 1.345], [4.116, 1.532, 2.903], [0.59, 7.426, 8.54], [5.245, 1.088, 0.429], [3.124, 9.022, 6.979], [2.131, 3.402, 4.402], [8.748, 9.07, 3.447], [9.674, 4.819, 9.865], [0.419, 1.1, 3.713], [7.758, 8.16, 8.06], [8.004, 6.78, 7.95], [4.888, 4.193, 1.643], [0.716, 3.303, 4.979], [6.535, 6.69, 2.247], [5.408, 5.182, 0.605], [5.731, 6.076, 7.373], [3.823, 3.573, 6.572], [1.486, 8.431, 3.726], [9.034, 1.096, 5.921], [7.604, 9.906, 0.727], [7.518, 3.704, 5.097], [9.916, 3.3, 2.696], [8.651, 1.961, 0.261], [2.085, 6.207, 5.789], [2.656, 1.863, 2.548], [2.511, 0.119, 7.435], [7.333, 6.647, 5.552], [7.388, 1.743, 3.133], [1.179, 6.551, 1.327], [6.528, 7.823, 5.23], [7.487, 3.153, 8.199], [6.802, 4.719, 0.339], [4.172, 6.858, 3.574], [4.266, 5.315, 3.776], [1.964, 0.967, 6.268], [9.514, 8.435, 2.191], [2.178, 3.289, 2.829], [5.486, 6.652, 1.085], [9.781, 4.659, 7.102], [7.179, 9.196, 7.188], [7.209, 6.003, 6.966]], "H": [[3.29, 3.728, 7.51], [2.605, 1.732, 1.45], [5.856, 7.235, 0.236], [7.987, 8.566, 9.041], [5.485, 5.369, 8.159], [5.088, 5.865, 6.522], [6.712, 3.748, 10.176], [1.04, 3.508, 8.235], [6.694, 3.754, 8.627], [0.953, 2.654, 1.172], [4.041, 8.886, 7.564], [7.199, 8.916, 0.503], [2.558, 9.816, 9.74], [4.889, 3.547, 6.786], [9.679, 4.292, 3.086], [3.165, 6.538, 8.322], [4.796, 5.115, 9.995], [2.875, 5.747, 0.225], [5.482, 7.074, 7.734], [7.325, 5.383, 9.947], [3.292, 0.654, 7.985], [1.698, 10.279, 8.145], [5.992, 1.575, 7.798], [8.457, 5.15, 1.546], [3.47, 8.355, 9.557], [7.48, 7.052, 1.858], [0.558, 8.092, 5.788], [8.762, 7.942, 1.579]], "Si": [[0.384, 2.051, 6.419], [7.369, 10.162, 2.64], [0.472, 4.96, 0.85], [0.349, 7.177, 2.938], [8.469, 2.213, 4.621], [2.03, 10.08, 4.765], [7.929, 4.255, 6.803], [2.197, 7.24, 7.442], [8.804, 7.686, 4.894], [9.31, 0.137, 0.132], [4.613, 10.276, 1.824], [8.163, 0.495, 7.468], [9.11, 3.192, 9.222], [9.829, 8.769, 7.802], [1.041, 7.971, 0.028], [5.794, 7.749, 3.563], [3.19, 2.211, 5.472], [5.127, 10.026, 4.888], [3.864, 7.298, 1.777], [4.969, 2.402, 1.496], [6.933, 1.082, 10.06], [3.267, 4.65, 2.332], [0.37, 5.149, 5.497], [1.691, 9.497, 2.247], [2.844, 7.574, 4.616], [8.332, 2.804, 1.849], [3.199, 4.768, 5.251], [9.639, 5.967, 8.471], [6.088, 2.856, 4.07], [9.729, 10.099, 4.732], [7.853, 5.356, 4.292]]}}, "structure_relaxed_by_dft": {"cubic_cell_side_angstrom": 10.294, "positions_angstrom": {"C": [[9.588, 0.055, 8.614], [6.977, 1.704, 8.225], [0.892, 3.476, 1.913], [0.148, 9.26, 1.176], [0.063, 3.299, 7.784], [10.153, 2.51, 3.95], [1.708, 0.841, 3.162], [2.642, 6.004, 1.215], [5.49, 4.482, 3.085], [5.672, 9.505, 3.135], [3.502, 9.096, 5.464], [4.631, 1.603, 4.439], [9.661, 6.126, 4.178], [10.0, 8.684, 6.012], [2.754, 8.877, 10.191], [7.563, 4.537, 1.655], [6.463, 9.027, 5.983], [6.799, 5.261, 2.771], [3.27, 9.035, 1.35], [4.101, 1.529, 2.913], [0.599, 7.421, 8.556], [5.215, 1.068, 0.433], [3.131, 9.005, 6.986], [2.136, 3.388, 4.409], [8.773, 9.106, 3.442], [9.648, 4.823, 9.88], [0.475, 1.12, 3.778], [7.791, 8.154, 8.054], [7.998, 6.766, 7.984], [4.905, 4.202, 1.618], [0.72, 3.288, 4.985], [6.543, 6.684, 2.246], [5.424, 5.196, 0.584], [5.724, 6.135, 7.314], [3.789, 3.55, 6.618], [1.474, 8.401, 3.73], [9.008, 1.093, 5.933], [7.594, 9.894, 0.727], [7.498, 3.717, 5.09], [9.918, 3.294, 2.703], [8.629, 1.951, 0.268], [2.083, 6.198, 5.792], [2.641, 1.866, 2.55], [2.513, 0.1, 7.442], [7.391, 6.714, 5.553], [7.384, 1.741, 3.139], [1.194, 6.559, 1.315], [6.484, 7.845, 5.239], [7.469, 3.164, 8.198], [6.816, 4.709, 0.337], [4.157, 6.844, 3.546], [4.262, 5.292, 3.77], [1.951, 0.926, 6.266], [9.505, 8.44, 2.179], [2.163, 3.285, 2.833], [5.518, 6.669, 1.06], [9.777, 4.661, 7.103], [7.191, 9.192, 7.217], [7.212, 6.026, 6.972]], "H": [[3.233, 3.721, 7.547], [2.591, 1.714, 1.45], [5.903, 7.249, 0.21], [8.042, 8.549, 9.044], [5.434, 5.44, 8.104], [5.115, 5.926, 6.428], [6.704, 3.728, 10.188], [1.038, 3.5, 8.256], [6.683, 3.79, 8.613], [0.944, 2.667, 1.164], [4.068, 8.874, 7.548], [7.182, 8.9, 0.519], [2.569, 9.86, 9.752], [4.854, 3.506, 6.854], [9.658, 4.275, 3.111], [3.176, 6.52, 8.328], [4.819, 5.131, 9.967], [2.873, 5.712, 0.176], [5.481, 7.148, 7.649], [7.358, 5.354, 9.934], [3.294, 0.661, 7.978], [1.695, 10.255, 8.152], [5.99, 1.569, 7.758], [8.475, 5.131, 1.547], [3.5, 8.393, 9.55], [7.505, 7.045, 1.889], [0.605, 8.099, 5.827], [8.727, 8.012, 1.551]], "Si": [[0.375, 2.025, 6.451], [7.358, 10.166, 2.644], [0.474, 4.968, 0.842], [0.333, 7.15, 2.91], [8.447, 2.224, 4.636], [1.99, 10.005, 4.795], [7.91, 4.263, 6.8], [2.205, 7.235, 7.451], [8.845, 7.691, 4.916], [9.301, 0.144, 0.126], [4.605, 10.28, 1.842], [8.16, 0.5, 7.496], [9.092, 3.192, 9.228], [9.829, 8.774, 7.838], [1.065, 7.985, 0.021], [5.772, 7.739, 3.57], [3.18, 2.194, 5.482], [5.133, 10.021, 4.897], [3.871, 7.291, 1.746], [4.958, 2.407, 1.487], [6.9, 1.067, 10.053], [3.269, 4.64, 2.315], [0.367, 5.144, 5.503], [1.694, 9.466, 2.262], [2.849, 7.55, 4.607], [8.326, 2.802, 1.859], [3.212, 4.755, 5.264], [9.627, 5.974, 8.493], [6.068, 2.856, 4.058], [9.717, 10.093, 4.78], [7.851, 5.374, 4.285]]}}, "run_times": ["melt and quenches on learned NEPs in LAMMPS, and an anneal on PET-MAD-S 1.6, 6 runs (116 to 124 atoms): 7,517 to 8,148 s each on 4 vCPUs (AMD EPYC).", "r²SCAN+rVV10 relaxation in VASP, 6 runs (116 to 124 atoms): 364 to 1,250 s each on 16 vCPUs (AMD EPYC, Intel Xeon).", "r²SCAN response to a field in VASP (118 atoms): 784 s on 16 vCPUs (AMD EPYC).", "r²SCAN+rVV10 force constants in VASP (118 atoms): 887 s on 16 vCPUs (AMD EPYC).", "r²SCAN+rVV10 elastic constants in VASP, 6 runs (116 to 124 atoms): 775 to 1,380 s each on 16 vCPUs (AMD EPYC, Intel Xeon).", "HSE06 levels in VASP, 4 runs (118 to 124 atoms): 78 to 185 s each on 16 vCPUs (AMD EPYC).", "r²SCAN optical spectrum in VASP, 4 runs (118 to 124 atoms): 291 to 917 s each on 16 vCPUs (AMD EPYC).", "r²SCAN response to a field in VASP, with no result, 3 runs: 64 to 91 s each on 16 vCPUs (AMD EPYC, Intel Xeon)."]}